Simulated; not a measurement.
{"formula": "Y4NiSe3", "space_group": "Cmmm", "property": "plasma frequency and Fermi velocity", "method": {"name": "r²SCAN", "program": "The DFT code and BoltzTraP2 26.3.1", "known_error": "In our tests on 28 metals, its plasma frequencies missed the measured ones by 13% in the median and were mostly too high, most of all in the magnets Fe and FeSn, at 1.7 and 2.6 times the measured."}, "notes": ["BoltzTraP2 interpolated the bands from 268 irreducible k-points. The sums over the Fermi surface are at 300 K, without spin–orbit coupling. The plasma frequency is Drude's, unscreened. All electrons are taken to have one mean free path λ, which isn't calculated. Correlations that make electrons heavier are left out.", "These are the figures of the magnetic order that is given, and can change much with that order."], "caution": "The crystal's structure or ground state is in some doubt; see the notes after the results.", "structure": {"cell": {"a": 8.337, "b": 11.545, "c": 3.959}, "sites": [["Y", "4g", 0.2724, 0, 0], ["Y", "4j", 0, 0.2635, 0.5], ["Ni", "2c", 0.5, 0, 0.5], ["Se", "2d", 0, 0, 0.5], ["Se", "4e", 0.25, 0.25, 0]], "relaxed_in": "r²SCAN", "starting_structure": "a calculated one from the Alexandria database"}, "values": {"plasma_frequency_eV": 2.03, "rms_fermi_velocity_1e5_m_per_s": 2.74, "resistivity_times_mean_free_path_1e-16_ohm_m2": 35.5, "lowest_plasma_frequency_eV": 1.68, "highest_plasma_frequency_eV": 2.29, "resistivity_times_mean_free_path_along_best_axis_1e-16_ohm_m2": 28.5, "resistivity_times_mean_free_path_along_worst_axis_1e-16_ohm_m2": 47.5}, "ground_state": {"method": "r²SCAN", "program": "dft", "energy_above_hull_meV_per_atom": 45, "magnetic_order": "antiferromagnetic", "kind_of_order_is_decided_in_this_method": false}, "notes_on_the_results": {"notes": ["The plasma frequency is 2.29 eV along c, 2.08 along b and 1.68 along a, with a root mean square of 2.03. On their own k-mesh, these sums have 0.50 states per eV and atom at the Fermi level.", "The resistivity times λ is 28.5 × 10⁻¹⁶ Ω m² along c, 35.3 along b and 47.5 along a, with a harmonic mean of 35.5.", "The remaining notes are on the crystal's structure and ground state.", "The magnetic order is undecided, since the lowest states are too close to rank with confidence. Only some starts reach its moments, and DFT often gives such a metal moments that the real one lacks, so this one's may not be real."]}, "run_times": {"this_property": ["r²SCAN single point with band energies, 5 runs (16 atoms, 216 k-points, spin-polarised): from 35 s (bands at 46 k-points) to 87 s (bands at 320 k-points) on 16 vCPUs (AMD EPYC), summing to 5.2 min.", "BoltzTraP2, band interpolation and Boltzmann transport, 3 runs (16 atoms): from 4 s (14 bands, 46 irreducible k-points) to 5 s (16 bands, 268 irreducible k-points) on 4 vCPUs (AMD EPYC), summing to 13 s.", "Together these used 85 vCPU-minutes."]}}